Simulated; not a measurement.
{"formula": "KCoZrS3", "space_group": "P2_1/m", "property": "electric field gradients and quadrupole couplings", "method": {"name": "r²SCAN", "program": "dft", "known_error": "In our tests on 74 crystals, none a known magnet or with a U, 83 quadrupole couplings lay typically 10% from the measured ones, but small ones can be far off, and in four salts with nearly degenerate d orbitals Fe's Mössbauer splittings were mostly 1.6 to 3 times too large."}, "notes": ["The gradients are for atoms at rest. Vzz is the tensor's principal value of largest size. A coupling is the size of eQVzz/h, for the isotope's tabulated quadrupole moment Q (Stone, IAEA, INDC(NDS)-0833, 2021). A site's number counts its element's sites in the structure's order.", "The gradients are those of the magnetic state, whose order, uneven filling of the orbitals or slight distortion can give a site a gradient or an asymmetry that the structure's symmetry forbids. Where it makes a site's atoms differ, the largest is given. An NQR line leaves out the hyperfine field of that order, which would split it.", "The remaining notes are on the crystal's structure and ground state.", "r²SCAN's large moments can open a gap in a chalcogenide or pnictide of Fe, Co or Ni that is really a metal, as FeSe is, though a real gap may also be over twice as wide.", "r²SCAN can choose the wrong magnetic order, or give one to a crystal that really has none."], "values": {"sites": {"K": {"Vzz_1e21_V_per_m2": -1.33, "asymmetry": 0.36, "isotope": "39K", "quadrupole_coupling_size_MHz": 1.93, "highest_NQR_line_MHz": 0.987}, "Co": {"Vzz_1e21_V_per_m2": 2.05, "asymmetry": 0.29, "Vzz_axis": "at 15° to its shortest bond (to S)", "isotope": "59Co", "quadrupole_coupling_size_MHz": 20.8, "highest_NQR_line_MHz": 4.42}, "Zr": {"Vzz_1e21_V_per_m2": 1.43, "asymmetry": 0.72, "isotope": "91Zr", "quadrupole_coupling_size_MHz": 6.07, "highest_NQR_line_MHz": 1.68}, "S1": {"Vzz_1e21_V_per_m2": 4.44, "asymmetry": 0.24, "isotope": "33S", "quadrupole_coupling_size_MHz": 7.45, "highest_NQR_line_MHz": 3.76}, "S2": {"Vzz_1e21_V_per_m2": -0.96, "asymmetry": 0.19, "isotope": "33S", "quadrupole_coupling_size_MHz": 1.62, "highest_NQR_line_MHz": 0.814}, "S3": {"Vzz_1e21_V_per_m2": -3.85, "asymmetry": 0.46, "isotope": "33S", "quadrupole_coupling_size_MHz": 6.46, "highest_NQR_line_MHz": 3.34}}}, "structure": {"cell": {"a": 8.527, "b": 3.707, "c": 9.134, "beta": 111.44}, "sites": [["K", "2e", 0.2213, 0.25, 0.2454], ["Co", "2e", 0.0808, 0.25, 0.6048], ["Zr", "2e", 0.6871, 0.25, 0.1642], ["S", "2e", 0.1166, 0.25, 0.864], ["S", "2e", 0.5338, 0.25, 0.8519], ["S", "2e", 0.7898, 0.25, 0.4613]], "relaxed_in": "r²SCAN", "starting_structure": "a calculated one from the Alexandria database"}, "ground_state": {"method": "r²SCAN", "program": "dft", "energy_above_hull_meV_per_atom": 0, "magnetic_order": "antiferromagnetic"}, "notes_on_the_results": {"notes": ["By Löwdin's projections, Co's d orbitals hold 7.73 electrons, and dxy + dx²−y² − (dxz + dyz)/2 − dz² is +0.11, with z along the axis of Vzz. These counts move charge from anions to cations, so they compare only between sites with like neighbours, and to about 0.03 electron. A positive imbalance makes Vzz more positive, but uneven p orbitals, which aren't counted, often outweigh it.", "The remaining notes are on the crystal's structure and ground state.", "Against the structure on which the magnetic orders were first compared, the lowest one's relaxation shifts atoms by up to 0.09 Å."]}, "run_times": {"this_property": ["r²SCAN single point with electric field gradients (12 atoms, 144 k-points, spin-polarised): 57 s on 16 vCPUs (Intel Xeon).", "r²SCAN single point (12 atoms, 144 k-points, spin-polarised): 45 s on 16 vCPUs (Intel Xeon).", "Together these used 27 vCPU-minutes."]}}